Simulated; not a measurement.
{"formula": "Li2Tl2NiF6", "space_group": "R-3m", "property": "refractive index and optical absorption", "method": {"name": "r²SCAN+U by independent particles, moved to HSE06's gap, without excitons, local fields, phonons or spin–orbit coupling", "program": "dft", "known_error": "We have no test on magnets, and in our tests on 54 other crystals with direct gaps over 1.2 eV, it missed the refractive index measured below the gap by 3% on average."}, "notes": ["In a magnet one shift for all transitions is crude, and those within an ion's own shell, which colour many such crystals, are missing. If p, d or f levels of Tl form a band edge, spin–orbit coupling mixes them, which can brighten a weak or forbidden transition, though not one that parity forbids.", "Spin–orbit coupling, which is left out, narrows the band gap by an estimated 0.20 eV, and may move the onsets by as much.", "The onsets share the error of HSE06's gap. In our tests on 44 magnetic insulators of 3d metals, HSE06 missed the measured gap, mostly an edge of absorption, by 0.7 eV on average, and was usually too wide.", "The remaining notes are on the crystal's structure and ground state.", "In our tests on five chlorides and bromides, the gap in r²SCAN with a U was up to 1.5 eV too narrow. We have tested no fluoride, whose gap may be several eV too narrow.", "With spin–orbit coupling a gap in r²SCAN+U is usually too narrow, so it needn't be nearer the real one than the gap without.", "r²SCAN+U can choose the wrong magnetic order, or give one to a crystal that really has none."], "caution": "The crystal's structure or ground state is in some doubt; see the notes after the results.", "values": {"refractive_index_at_long_wavelengths": 1.73, "electronic_permittivity": 2.99, "refractive_index_at_589_nm": 1.76, "refractive_index_at_589_nm_by_polarisation": {"across c": 1.75, "along c": 1.78}, "birefringence_at_long_wavelengths": 0.031, "birefringence_at_589_nm": 0.034, "abbe_number": 33, "onset_of_direct_absorption_at_1_per_μm_eV": 5.44, "onset_above_band_gap_eV": 0.2, "onset_of_direct_absorption_at_10_per_μm_eV": 5.54, "direct_absorption_at_589_nm_per_μm": 0, "efficiency_of_an_ideal_solar_cell_0.5_μm_thick_by_direct_absorption_percent": 0.0}, "structure": {"cell": {"a": 5.855, "c": 15.947}, "sites": [["Li", "6c", 0, 0, 0.4056], ["Tl", "6c", 0, 0, 0.2151], ["Ni", "3a", 0, 0, 0], ["F", "18h", 0.1581, 0.8419, 0.0772]], "relaxed_in": "r²SCAN+U (U = 2.4 eV on Ni)", "starting_structure": "a calculated one from the Alexandria database"}, "ground_state": {"method": "r²SCAN+U", "program": "dft", "energy_above_hull_meV_per_atom": 75, "magnetic_order": "antiferromagnetic", "kind_of_order_is_decided_in_this_method": false}, "notes_on_the_results": {"notes": ["Every transition is moved up by 0.74 eV, which makes the least direct gap 5.25 eV, as in HSE06. That is also its band gap.", "The transition across r²SCAN+U's least direct gap is forbidden or nearly so: its Kane energy 2|p|²/m is under 0.01 eV. The first transition at that point whose mean Kane energy is 1 eV or more lies 0.28 eV higher.", "The polarisations' onsets lie close together: their spread, from where one reaches 1 per μm to where all do, is 0.03 eV.", "Up to 12 eV, the mean ε₂, smoothed by 0.1 eV, has peaks of 3.5 at 7.1 eV and 4.2 at 8.8 eV.", "The remaining notes are on the crystal's structure and ground state.", "The magnetic order is undecided, since the lowest states are too close to rank with confidence.", "The gap depends on the order: in r²SCAN+U and on the same k-points, another state, with a net moment of 2.0 μB per formula unit, has a gap that is 0.15 eV narrower."]}, "run_times": {"this_property": ["HSE06 single point with band energies (22 atoms, 25 k-points, bands at 3 k-points, spin-polarised): 65 s on 16 vCPUs (Intel Xeon).", "r²SCAN+U single point with independent-particle optics (22 atoms, 200 k-points, 170 bands, k·p interpolation between the k-points, spin-polarised): 64 s on 16 vCPUs (Intel Xeon).", "r²SCAN+U single point with independent-particle optics (22 atoms, 200 k-points, 1 k-point for the optics, 53 empty bands, spin-polarised): 49 s on 16 vCPUs (Intel Xeon).", "Together these used 47 vCPU-minutes."]}}